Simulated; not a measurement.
{"material": "amorphous SiO₂/largely crystalline HfO₂ with an oxide layer of 50% Sn and 50% W, at 10.9×10¹⁴ cations/cm²", "family": "thinner and thicker dipole layers between amorphous silica and largely crystalline hafnia", "design": {"dopant": "W", "codopant": "Sn", "share": 50, "cations": 12}, "added_cations_1e14_per_cm2": {"Sn": 5.44, "W": 5.44}, "method": "Learned potentials made this structure. NEP89 quenched the two films, and PET-MAD relaxed them, and then, with every mass set to 25 u, melted the middle of the stack at 5000 K, held it at 3200 K for 4.5 ps, cooled it to 1400 K in 9 ps and then to 100 K, and relaxed it. r²SCAN at 500 eV (PAW, Γ point, dipole correction) then relaxed it for up to 12 steps, towards 0.12 eV/Å. Atoms tagged 0 stayed where the potentials put them, and those tagged 2 moved as one body. The undoped stacks' and crystalline oxides' values were calculated beforehand in the DFT code, with the same PAW files. A threshold shift is the vacuum step of a blank, which is the same stack with a layer of HfO₂, less this stack's. The blank's layer has as many cations as this one. What HSE06 adds to the blank is taken from a blank with eight. No cell was tested for whether bonds still join the silica to the hafnia.", "check_against_measurements": "At this dose the method failed its check. With La, Al and Y, mean shifts from the blank were 0.37 V off, where predicting no shift gives 0.29, though the three came out in the measured order. From the stack with no layer, which wasn't the check's zero, they were 0.20 V off. The measured values were interpolated or scaled from other doses, and the other elements and quantities are unchecked at this one. No measured shift was compared for Sn. No measured shift was compared for W.", "limits": "There is no silicon channel, gate metal or fixed charge, and the layer was put at the interface by hand. The potentials have no explicit long-range electrostatics. PET-MAD's energies favour large dipoles more than r²SCAN's do, so it probably exaggerates differences between layers. The slab's free faces can set its gap. The melt's height is fixed by an assumed volume for each oxide, which the added thickness mostly repeats.", "note": "This is one small glass. Its step scatters from glass to glass by 0.6 to 1.2 V, depending on the layer, so only the mean of many is a prediction. A state's shares are as the DFT code divides it among the atoms, and another division would give other shares.", "zero_of_the_shifts": "The blank only adds HfO₂ to HfO₂, which should shift nothing, yet its vacuum step lies 0.41 ± 0.05 V from that of the stack with no layer, for an unknown cause. So the zero of these shifts is unsure by about that much, and those from the blank were mostly more negative than the measured ones.", "threshold_shift_of_all_cells_V": {"mean": -0.424, "standard_error": 0.084, "cells": 115, "mean_from_the_stack_with_no_layer": -0.031}, "r2SCAN": {"vacuum_step_hafnia_less_silica_eV": -1.599, "slab_gap_eV": 1.935, "highest_filled_state_shares": {"O": 0.96, "Si": 0.0, "Hf": 0.04, "Sn": 0.0, "W": 0.0}, "lowest_empty_state_shares": {"O": 0.42, "Si": 0.01, "Hf": 0.01, "Sn": 0.12, "W": 0.44}, "threshold_shift_V": -0.377, "largest_force_left_eV_per_angstrom": 0.394, "dopants": {"Sn": {"effective_coordination_number": 4.34, "oxygen_bond_angstrom": 1.988, "share_of_its_oxygens_on_Si": 0.44, "share_of_its_oxygens_on_Hf": 0.2}, "W": {"effective_coordination_number": 4.28, "oxygen_bond_angstrom": 1.817, "share_of_its_oxygens_on_Si": 0.0, "share_of_its_oxygens_on_Hf": 0.54}}, "Si_O_Si_bridges": 42, "oxygens_on_one_Si": 12, "O_O_bonds": 0}, "structure_from_the_learned_potentials": {"cell_angstrom": [10.5, 10.5, 32.0], "elements": "O O Si O Si O O O O O Si Si O O O O O O O Si O O Si O O O O O Si O O O O Si O Si O Si O O Si O O O Si O O O Si O Si Si Si Si Si O O O O O O O O O Si Si Si Si O Si O Si Hf O O O Hf Hf O O O O O O Hf Hf O O O O O O O O O O O O O O O Hf Hf O O Hf Hf O O Hf Hf O O O Hf O O Hf Hf Hf O Hf O O O O O Hf O O Hf Hf O Hf O O O O Hf Hf O O Hf Hf O Sn O W O W O O O O O O O O Sn O O O O O O O Sn O Sn O O Sn O W O O O O Sn O O W W O O W", "tags": "000100110111100000111011001101010000010101100100101111111100111110000000112212212121222121111221222222112111122221221122112121122211211112121112111111111111111111111111111111111111111111", "positions_angstrom": [[3.497, 2.172, 6.428], [4.709, 10.22, 8.754], [0.591, 2.062, 8.789], [7.262, 2.434, 9.362], [2.102, 1.363, 6.438], [1.678, 7.81, 5.33], [0.941, 2.2, 10.379], [5.802, 3.282, 13.549], [9.574, 1.588, 8.446], [8.84, 0.582, 10.642], [7.052, 3.95, 9.8], [9.513, 4.866, 11.485], [5.878, 4.099, 10.91], [1.025, 2.388, 5.772], [9.637, 4.157, 6.52], [4.038, 8.484, 5.982], [7.383, 0.137, 8.397], [5.687, 0.768, 6.588], [4.652, 7.788, 11.058], [4.378, 4.603, 11.278], [10.136, 6.107, 10.596], [10.448, 8.305, 9.063], [4.632, 1.008, 9.768], [8.553, 4.242, 10.329], [1.365, 6.654, 7.71], [8.922, 6.267, 8.141], [8.182, 7.657, 10.453], [2.305, 7.761, 9.982], [2.509, 8.99, 6.088], [7.893, 1.503, 12.872], [2.26, 10.498, 5.562], [3.141, 1.032, 10.341], [4.19, 7.248, 8.358], [8.236, 1.189, 9.265], [9.948, 6.637, 5.795], [6.011, 10.142, 7.729], [7.526, 5.428, 6.101], [3.772, 7.095, 9.891], [5.747, 3.474, 6.502], [0.218, 2.662, 14.654], [4.978, 2.168, 7.042], [9.213, 7.269, 12.962], [0.413, 4.228, 12.093], [4.911, 2.234, 8.685], [9.001, 5.64, 6.649], [7.877, 9.441, 12.407], [5.216, 6.1, 6.462], [1.629, 1.094, 7.986], [8.761, 0.307, 12.241], [0.963, 3.523, 8.149], [4.968, 7.21, 12.555], [9.409, 7.079, 9.501], [1.372, 7.882, 14.834], [2.333, 2.097, 11.232], [7.975, 7.869, 12.072], [3.762, 5.495, 10.086], [6.604, 7.172, 12.622], [10.166, 0.105, 13.024], [6.573, 4.87, 8.555], [2.074, 9.091, 7.64], [2.125, 7.286, 16.139], [5.598, 1.001, 11.075], [0.973, 9.36, 18.186], [2.205, 1.571, 12.74], [9.364, 6.74, 14.507], [6.244, 4.941, 6.948], [4.938, 7.596, 6.99], [1.471, 7.997, 8.636], [6.199, 8.6, 7.262], [1.042, 6.544, 6.111], [1.518, 5.007, 5.827], [0.704, 3.779, 6.547], [9.607, 4.359, 22.453], [3.192, 2.278, 21.56], [6.125, 6.571, 24.855], [9.625, 4.048, 24.665], [6.207, 0.435, 22.389], [7.875, 5.455, 25.147], [7.871, 9.334, 26.601], [6.123, 9.057, 21.48], [6.125, 4.046, 24.663], [7.803, 5.14, 22.974], [2.625, 6.57, 24.857], [8.026, 9.904, 18.126], [4.374, 5.456, 25.147], [0.873, 0.208, 25.133], [7.878, 6.896, 26.667], [8.758, 2.79, 21.456], [9.624, 1.327, 24.847], [7.343, 0.512, 20.476], [3.924, 7.844, 22.469], [5.735, 6.369, 21.175], [0.96, 0.161, 22.967], [4.372, 9.335, 26.605], [4.375, 6.895, 26.67], [6.25, 2.441, 22.081], [6.122, 9.299, 24.652], [4.373, 4.082, 26.616], [9.625, 6.573, 24.845], [4.373, 1.64, 26.662], [9.625, 9.302, 24.65], [6.126, 8.045, 26.238], [4.078, 10.493, 18.822], [4.338, 0.122, 23.046], [2.625, 9.296, 24.651], [7.051, 2.726, 20.064], [9.846, 1.144, 22.181], [0.512, 2.789, 22.615], [8.094, 0.36, 23.017], [0.874, 5.456, 25.146], [9.625, 8.043, 26.232], [0.875, 4.082, 26.618], [0.874, 1.639, 26.664], [7.863, 4.524, 19.721], [2.625, 8.045, 26.238], [2.624, 1.322, 24.846], [5.088, 1.612, 19.445], [3.664, 3.104, 19.825], [9.625, 2.789, 26.245], [6.124, 2.788, 26.244], [8.37, 7.925, 19.994], [2.16, 7.803, 18.033], [7.873, 4.081, 26.62], [1.35, 3.903, 16.544], [2.623, 4.046, 24.662], [0.979, 5.32, 22.909], [1.953, 9.465, 14.635], [4.373, 0.206, 25.131], [0.87, 6.894, 26.667], [6.124, 1.323, 24.849], [5.965, 4.483, 22.351], [2.391, 3.706, 22.62], [7.874, 1.64, 26.666], [1.362, 6.375, 20.921], [2.506, 1.357, 18.827], [4.192, 4.892, 23.014], [0.697, 6.699, 18.988], [0.873, 9.334, 26.604], [8.988, 5.976, 19.098], [7.874, 0.209, 25.132], [4.94, 2.684, 16.036], [3.542, 9.706, 20.585], [2.572, 9.554, 22.477], [2.624, 2.788, 26.241], [7.312, 2.331, 18.038], [7.155, 4.566, 14.18], [5.391, 3.975, 20.371], [4.759, 7.812, 20.928], [10.266, 7.922, 15.188], [7.343, 9.337, 19.591], [9.641, 4.684, 17.593], [7.907, 6.367, 15.073], [5.936, 8.342, 15.84], [7.516, 6.647, 17.776], [8.278, 3.529, 15.586], [10.152, 1.915, 17.292], [2.969, 4.16, 14.571], [3.288, 3.421, 11.465], [0.629, 0.705, 18.623], [10.252, 0.651, 20.332], [9.942, 5.632, 20.92], [10.215, 5.303, 14.867], [5.765, 5.27, 15.509], [8.471, 4.838, 12.742], [1.611, 6.842, 13.601], [3.465, 9.321, 17.197], [1.297, 4.869, 13.709], [3.482, 3.722, 17.832], [5.949, 1.409, 12.995], [2.409, 1.539, 15.784], [7.337, 1.069, 15.412], [4.226, 9.324, 15.254], [3.274, 7.242, 19.815], [9.961, 3.466, 16.297], [5.607, 8.824, 19.116], [4.486, 5.63, 12.557], [5.46, 0.227, 17.197], [4.699, 6.629, 17.544], [1.09, 0.872, 14.138], [1.412, 8.095, 21.806], [4.263, 8.026, 13.732], [3.028, 3.198, 16.147], [6.339, 1.664, 16.666], [4.778, 0.424, 14.246], [2.459, 4.62, 20.749], [6.137, 6.708, 16.59]]}, "structure_after_r2SCAN": {"cell_angstrom": [10.5, 10.5, 32.0], "elements": "O O Si O Si O O O O O Si Si O O O O O O O Si O O Si O O O O O Si O O O O Si O Si O Si O O Si O O O Si O O O Si O Si Si Si Si Si O O O O O O O O O Si Si Si Si O Si O Si Hf O O O Hf Hf O O O O O O Hf Hf O O O O O O O O O O O O O O O Hf Hf O O Hf Hf O O Hf Hf O O O Hf O O Hf Hf Hf O Hf O O O O O Hf O O Hf Hf O Hf O O O O Hf Hf O O Hf Hf O Sn O W O W O O O O O O O O Sn O O O O O O O Sn O Sn O O Sn O W O O O O Sn O O W W O O W", "tags": "000100110111100000111011001101010000010101100100101111111100111110000000112212212121222121111221222222112111122221221122112121122211211112121112111111111111111111111111111111111111111111", "positions_angstrom": [[3.497, 2.172, 6.428], [4.709, 10.22, 8.754], [0.591, 2.062, 8.789], [7.252, 2.415, 9.433], [2.102, 1.363, 6.438], [1.678, 7.81, 5.33], [0.93, 2.21, 10.371], [5.838, 3.309, 13.43], [9.574, 1.588, 8.446], [8.86, 0.462, 10.554], [7.058, 3.953, 9.789], [9.489, 4.888, 11.404], [5.891, 4.162, 10.897], [1.025, 2.388, 5.772], [9.637, 4.157, 6.52], [4.038, 8.484, 5.982], [7.383, 0.137, 8.397], [5.687, 0.768, 6.588], [4.62, 7.807, 11.027], [4.367, 4.608, 11.235], [10.113, 6.161, 10.588], [10.448, 8.305, 9.063], [4.62, 1.006, 9.763], [8.589, 4.243, 10.228], [1.365, 6.654, 7.71], [8.922, 6.267, 8.141], [8.114, 7.679, 10.372], [2.283, 7.749, 9.989], [2.509, 8.99, 6.088], [7.962, 1.523, 12.728], [2.26, 10.498, 5.562], [3.144, 1.016, 10.392], [4.19, 7.248, 8.358], [8.236, 1.189, 9.265], [9.948, 6.637, 5.795], [6.011, 10.142, 7.729], [7.526, 5.428, 6.101], [3.747, 7.094, 9.87], [5.747, 3.474, 6.502], [-0.251, 2.089, 14.842], [4.978, 2.168, 7.042], [9.096, 7.372, 12.859], [0.378, 4.261, 12.062], [4.911, 2.234, 8.685], [9.001, 5.64, 6.649], [7.668, 9.473, 12.316], [5.216, 6.1, 6.462], [1.629, 1.094, 7.986], [8.713, 0.233, 12.136], [0.963, 3.523, 8.149], [4.896, 7.211, 12.514], [9.386, 7.112, 9.472], [1.247, 8.013, 14.651], [2.315, 2.115, 11.222], [7.846, 7.901, 11.972], [3.734, 5.493, 10.05], [6.53, 7.127, 12.561], [10.12, -0.102, 12.848], [6.573, 4.87, 8.555], [2.074, 9.091, 7.64], [1.934, 7.179, 15.85], [5.618, 0.992, 11.037], [0.965, 9.302, 17.986], [2.064, 1.714, 12.75], [9.268, 6.851, 14.394], [6.244, 4.941, 6.948], [4.938, 7.596, 6.99], [1.471, 7.997, 8.636], [6.199, 8.6, 7.262], [1.042, 6.544, 6.111], [1.518, 5.007, 5.827], [0.704, 3.779, 6.547], [9.366, 4.368, 22.145], [2.971, 2.282, 21.288], [5.884, 6.607, 24.536], [9.384, 4.084, 24.346], [5.964, 0.454, 22.085], [7.634, 5.491, 24.828], [7.63, 9.37, 26.282], [5.956, 9.068, 21.175], [5.884, 4.082, 24.344], [7.573, 5.144, 22.659], [2.384, 6.606, 24.538], [7.775, 9.975, 17.788], [4.133, 5.492, 24.828], [0.632, 0.244, 24.814], [7.637, 6.932, 26.348], [8.538, 2.768, 21.168], [9.383, 1.363, 24.528], [7.085, 0.548, 20.164], [3.744, 7.871, 22.201], [5.555, 6.384, 20.908], [0.75, 0.189, 22.667], [4.131, 9.371, 26.286], [4.134, 6.931, 26.351], [6.015, 2.454, 21.773], [5.881, 9.335, 24.333], [4.132, 4.118, 26.297], [9.384, 6.609, 24.526], [4.131, 1.676, 26.343], [9.384, 9.338, 24.331], [5.884, 8.081, 25.919], [3.816, 10.513, 18.543], [4.1, 0.151, 22.732], [2.384, 9.332, 24.332], [6.836, 2.741, 19.796], [9.598, 1.141, 21.945], [0.281, 2.806, 22.304], [7.84, 0.38, 22.715], [0.632, 5.492, 24.827], [9.384, 8.079, 25.913], [0.634, 4.118, 26.299], [0.633, 1.675, 26.345], [7.653, 4.526, 19.478], [2.384, 8.081, 25.919], [2.383, 1.358, 24.527], [4.854, 1.628, 19.085], [3.434, 3.116, 19.572], [9.384, 2.825, 25.926], [5.883, 2.824, 25.925], [8.205, 7.982, 19.639], [2.112, 7.662, 17.748], [7.632, 4.117, 26.301], [1.078, 3.852, 16.149], [2.382, 4.082, 24.343], [0.747, 5.341, 22.598], [1.883, 9.545, 14.551], [4.132, 0.242, 24.812], [0.629, 6.93, 26.348], [5.883, 1.359, 24.53], [5.728, 4.504, 22.056], [2.145, 3.715, 22.329], [7.633, 1.676, 26.347], [1.155, 6.383, 20.636], [2.248, 1.351, 18.634], [3.956, 4.928, 22.697], [0.574, 6.679, 18.694], [0.632, 9.37, 26.285], [8.782, 5.964, 18.844], [7.633, 0.245, 24.813], [4.809, 2.889, 15.848], [3.369, 9.698, 20.299], [2.346, 9.577, 22.185], [2.383, 2.824, 25.922], [7.104, 2.329, 17.765], [7.126, 4.655, 14.055], [5.161, 3.985, 20.067], [4.587, 7.834, 20.669], [10.151, 8.075, 15.036], [7.144, 9.382, 19.271], [9.495, 4.661, 17.446], [7.84, 6.427, 15.004], [5.914, 8.414, 15.718], [7.142, 6.542, 17.646], [8.146, 3.579, 15.452], [9.886, 1.951, 17.482], [2.807, 4.346, 14.365], [3.304, 3.412, 11.42], [0.424, 0.57, 18.503], [9.948, 0.449, 20.141], [9.727, 5.659, 20.626], [10.172, 5.467, 14.622], [5.603, 5.39, 15.216], [8.402, 4.911, 12.604], [1.512, 7.171, 13.275], [3.308, 9.261, 16.936], [1.275, 5.243, 13.479], [3.138, 3.815, 17.597], [6.018, 1.429, 12.924], [2.389, 1.627, 15.583], [7.088, 1.13, 15.115], [4.237, 9.435, 15.118], [3.134, 7.207, 19.57], [9.791, 3.309, 16.251], [5.426, 8.848, 18.804], [4.377, 5.647, 12.512], [5.129, 0.299, 16.813], [4.311, 6.711, 17.196], [0.95, 0.768, 13.986], [1.22, 8.124, 21.479], [4.211, 8.015, 13.713], [2.88, 3.302, 15.882], [6.118, 1.728, 16.396], [4.659, 0.462, 13.983], [2.23, 4.615, 20.453], [5.87, 6.744, 16.398]]}, "run_times": ["melt and quench of 2 cells with the learned potential PET-MAD, 64 runs (186 atoms): 2,515 to 9,291 s each on 4 vCPUs (AMD EPYC, Intel Xeon).", "r²SCAN relaxation, 127 runs (186 atoms): 167 to 864 s each on 16 vCPUs (AMD EPYC, Intel Xeon).", "HSE06 single point, 4 runs (186 atoms): 613 to 890 s each on 16 vCPUs (AMD EPYC)."]}